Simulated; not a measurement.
{"material": "amorphous C₄₆N₃₀Si₁₆B₈ at 2.898 g/cm³", "nominal_atomic_percent": {"B": 8.0, "C": 46.0, "N": 30.0, "Si": 16.0}, "how_its_cells_were_made": "Learned potentials (NEPs) cooled 6 melts of about 100 atoms (starting temperature 4300 to 4600 K) at 9.3 to 41 K/ps, at the stated density. Of several coolings of each, the amorphous one of lowest energy was annealed by the learned potential PET-MAD. The amorphous ones were 3 from NEP89. VASP, in r²SCAN+rVV10 without spin, then relaxed each glass's atoms at 0 K. Springs hindered gas molecules from forming while it was hot. The density is an input. So fast a quench leaves far more dangling bonds than a real film has, and the composition may really crystallise or unmix.", "caution": "Some of these results are doubtful; see the notes after them.", "cells": 3, "density": {"method": "It's an input.", "g_per_cm3": 2.9}, "pressure": {"method": "The static pressure at that density, in r²SCAN+rVV10 by our DFT code.", "known_error": "It was within 1.5 GPa of VASP's in 19 films. It depends on the quench, and isn't a prediction of a deposited film's stress.", "gpa": 7.2}, "thermal_conductivity": {"method": "Calculated by the harmonic theory of Allen and Feldman, in r²SCAN+rVV10 without spin, by our plane-wave PAW DFT code. That relaxed each cell's atoms again at its volume, to 0.003 eV/Å, and found its force constants by perturbation theory, at 500 eV and the k-point (¼, ¼, ¼). They were interpolated to 4×4×4 wavevectors. The long-ranged forces of the Born charges are left out in every cell, where the filled and empty levels at that k-point, which may be a defect's, lie within 0.5 eV, and the levels there are smeared by 0.05 eV. A mode's diffusivity sums its couplings to the others by the heat flux, and we gave that sum's delta function a Gaussian's standard deviation of 2.3 to 2.4 meV, which is four spacings of the lower half of the modes. The modes have Bose–Einstein statistics, and the structure is frozen at every temperature. Anharmonicity, the long free paths of sound waves, any electrons' heat and a film's interfaces are left out.", "known_error": "It failed its check, and can read far too low. For 17 films of silicon nitride, silicon and carbon at room temperature, it gave a median 0.7 of the measured value, and 0.4 to 1.0 for eight in ten. It told them apart no better than one constant does. Hydrogenated silicon came out at a third of the measured value, and a bulk diamond-like carbon at under a tenth. Three carbon films read 0.8 to 1.5 at room temperature, and 0.4 to 0.9 at 100 K.", "numerical_tests": "In tests on ten networks' cells, more k-points moved the value at 300 K by 1% or less, and the Born charges' forces by up to 3%. Twice the atoms raised silicon's by 11%. VASP's force constants, with our own sum, agreed within about 1% in one cell.", "cautions": ["Some of these results are doubtful; see the notes after them."], "at_300_k_w_per_m_k": 1.57, "its_standard_error_over_the_cells": 0.03, "by_cell_at_300_k_w_per_m_k": {"1": 1.52, "2": 1.62, "3": 1.57}, "thermal_diffusivity_at_300_k_mm2_per_s": 0.746, "by_temperature_w_per_m_k": {"100 K": 0.47, "150 K": 0.819, "200 K": 1.12, "250 K": 1.37, "300 K": 1.57, "400 K": 1.85, "500 K": 2.03, "600 K": 2.15}, "notes_on_the_results": {"cautions": ["In every cell, halving or doubling the Gaussian changes the value at 100 K by 15 to 23%."]}}, "minimum_thermal_conductivity": {"method": "Cahill and Pohl's formula, for comparison, with the speeds of sound from Voigt's averages of VASP's r²SCAN+rVV10 elastic constants. For those a learned potential proposed how the ions follow a strain.", "known_error": "For 17 films, the value at 300 K was a median 0.75 of the measured one, and 0.55 to 1.5 for eight in ten. It told them apart no better than one constant does.", "longitudinal_and_transverse_speeds_km_per_s": [11.6, 6.47], "at_300_k_w_per_m_k": 1.8, "at_high_temperature_w_per_m_k": 3.2}, "thermodynamics": {"method": "Our harmonic sums over the same r²SCAN+rVV10 modes of our DFT code, at constant volume.", "known_error": "They weren't checked against measurements. They leave out anharmonicity, expansion, the glass transition and the configurational entropy.", "heat_capacity_j_per_g_k": {"100 K": 0.138, "150 K": 0.289, "200 K": 0.445, "250 K": 0.593, "300 K": 0.728, "400 K": 0.949, "500 K": 1.11, "600 K": 1.23}, "vibrational_entropy_at_300_k_j_per_k_and_mole_of_atoms": 7.27, "zero_point_energy_mev_per_atom": 142.0}, "vibrations": {"method": "Our sums over the same harmonic r²SCAN+rVV10 modes and Allen–Feldman diffusivities of our DFT code, with the cells pooled. A participation ratio is 1 where all atoms share a mode's energy equally.", "known_error": "They weren't checked against measurements. In four cells of various glasses, VASP's wavenumbers agreed within about 5 cm⁻¹ (root mean square). So small a cell describes the lowest band poorly, and overstates a localised mode's participation ratio.", "columns": ["per cent of the modes", "their mean diffusivity in mm²/s", "per cent of the conductivity at 300 K", "their mean participation ratio at Γ"], "by_wavenumber_per_cm": {"0 to 200": [4.4, 1.572, 20.5, 0.36], "200 to 400": [16.9, 0.885, 38.2, 0.43], "400 to 600": [18.4, 0.674, 24.2, 0.45], "600 to 800": [17.9, 0.507, 12.0, 0.43], "800 to 1000": [14.4, 0.322, 3.7, 0.28], "1000 to 1200": [11.2, 0.219, 1.1, 0.21], "1200 to 1400": [8.5, 0.122, 0.3, 0.16], "1400 to 1600": [6.4, 0.064, 0.1, 0.1], "1600 to 1800": [1.6, 0.024, 0.0, 0.05], "2000 to 2200": [0.2, 0.0, 0.0, 0.02], "2200 to 2400": [0.1, 0.0, 0.0, 0.02]}}, "notes_on_the_results": {"caution": ["Some or all of this glass's cells have partly unmixed, into domains about as wide as a cell. So the values can depend on the cell's size, and needn't be a uniform glass's."], "remarks": ["3 of the 6 melts ended with crystallites or stacked layers, and are left out."]}, "run_times": ["r²SCAN+rVV10 relaxation, perturbation theory and Allen–Feldman sums in our DFT code, 3 runs (100 atoms): 328 to 423 s each on 16 vCPUs (AMD EPYC)."]}